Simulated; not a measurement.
{"series": "Capture at the levels of v_O in Hf₀.₅Zr₀.₅O₂ in hafnia's polar orthorhombic form, with Hf and Zr in alternate (001) planes", "what_changes": "the charge", "about": "These values are gathered from the members' own records, and the series may have further members that aren't given here. A pair of members is compared in the methods that have both. The methods disagree on it if two put it in opposite orders, each by more than any stated margin, and it's otherwise too close to tell if one is within that margin. Signs are counted likewise. A percentage is null where the mean size is within the margin. Agreement between methods doesn't show that they're right.", "quantities": [{"quantity": "the level above the valence band, in eV", "methods_and_checks": ["DFT, in supercells of 120 to 224 sites, with the screened hybrid HSE06, r²SCAN with 1/ε∞ of exact exchange (DD-r²SCAN), the middle-range hybrid HISS and plain r²SCAN. Each has its own band edges and its own curves, along the line between the two charges' minima. A small v is a vacancy. HSE06's levels passed their lab check, missing 55 measured ones, mostly in Si, Ge and GaN, by 0.13 eV on average (10% of the gap), while HISS's and r²SCAN's failed it. HSE06's differences within a host missed by 0.14 eV, nearly their own mean size, its only three in oxides were about 0.4 eV too shallow, and no gate oxide or silicon nitride was checked."], "members": [{"member": "(+2/+1)", "note": "It lies on site 2 of O's 4 kinds (2 Hf and 1 Zr at a mean 2.11 Å in the crystal).", "HSE06": 3.76, "DD-r²SCAN": 4.1, "HISS": 4.39, "r²SCAN": 2.95}, {"member": "(+1/0)", "note": "It lies on site 4 of O's 4 kinds (2 Hf and 2 Zr at a mean 2.19 Å in the crystal). Its own record has further notes.", "HSE06": 3.83, "DD-r²SCAN": 4.26, "HISS": 4.49, "r²SCAN": 3.07}, {"member": "(0/-1)", "note": "It lies on site 3 of O's 4 kinds (2 Hf and 2 Zr at a mean 2.19 Å in the crystal). Its own record has further notes.", "HSE06": 5.08, "DD-r²SCAN": 5.47, "HISS": 5.81, "r²SCAN": 4.23}, {"member": "(-1/-2)", "note": "It lies on site 3 of O's 4 kinds (2 Hf and 2 Zr at a mean 2.19 Å in the crystal). It's outside the gap in r²SCAN.", "HSE06": 5.29, "DD-r²SCAN": 5.73, "HISS": 6.03, "r²SCAN": 4.48}], "agreement": {"margin": 0.03, "all methods": {"on_each_member's_sign": {"agree": 4, "disagree": 0}, "on_each_pair's_order": {"agree": 6, "disagree": 0}}, "DD-r²SCAN against HSE06": {"on_each_member's_sign": {"agree": 4, "disagree": 0}, "on_each_pair's_order": {"agree": 6, "disagree": 0}, "mean_difference": 0.4, "mean_absolute_difference_as_percent_of_the_mean_size": 8.9, "mean_absolute_difference_in_changes_between_members_as_percent_of_their_mean_size": 5.8}, "HISS against HSE06": {"on_each_member's_sign": {"agree": 4, "disagree": 0}, "on_each_pair's_order": {"agree": 6, "disagree": 0}, "mean_difference": 0.69, "mean_absolute_difference_as_percent_of_the_mean_size": 15.4, "mean_absolute_difference_in_changes_between_members_as_percent_of_their_mean_size": 6.8}, "r²SCAN against HSE06": {"on_each_member's_sign": {"agree": 4, "disagree": 0}, "on_each_pair's_order": {"agree": 6, "disagree": 0}, "mean_difference": -0.807, "mean_absolute_difference_as_percent_of_the_mean_size": 18.0, "mean_absolute_difference_in_changes_between_members_as_percent_of_their_mean_size": 4.6}}}, {"quantity": "the mean of the two charges' relaxation energies, in eV", "methods_and_checks": ["DFT, in supercells of 120 to 224 sites, with the screened hybrid HSE06, r²SCAN with 1/ε∞ of exact exchange (DD-r²SCAN), the middle-range hybrid HISS and plain r²SCAN. Each has its own band edges and its own curves, along the line between the two charges' minima. A small v is a vacancy. These missed their lab check: 20 in HSE06, mostly in GaN, were too large by 0.17 eV on average (53% of their mean), as an offset and not a factor, though changes within a host were good to 28%."], "members": [{"member": "(+2/+1)", "note": "It lies on site 2 of O's 4 kinds (2 Hf and 1 Zr at a mean 2.11 Å in the crystal).", "HSE06": 1.17, "DD-r²SCAN": 1.21, "HISS": 1.27, "r²SCAN": 1.09}, {"member": "(+1/0)", "note": "It lies on site 4 of O's 4 kinds (2 Hf and 2 Zr at a mean 2.19 Å in the crystal). Its own record has further notes.", "HSE06": 0.97, "DD-r²SCAN": 0.99, "HISS": 1.04, "r²SCAN": 0.89}, {"member": "(0/-1)", "note": "It lies on site 3 of O's 4 kinds (2 Hf and 2 Zr at a mean 2.19 Å in the crystal). Its own record has further notes. HSE06's and r²SCAN's rest on an extended curve.", "HSE06": 0.79, "DD-r²SCAN": 0.83, "HISS": 0.87, "r²SCAN": 0.72}, {"member": "(-1/-2)", "note": "It lies on site 3 of O's 4 kinds (2 Hf and 2 Zr at a mean 2.19 Å in the crystal). r²SCAN's rests on an extended curve.", "HSE06": 0.72, "DD-r²SCAN": 0.75, "HISS": 0.79, "r²SCAN": 0.61}], "agreement": {"margin": 0.03, "all methods": {"on_each_member's_sign": {"agree": 4, "disagree": 0}, "on_each_pair's_order": {"agree": 6, "disagree": 0}}, "DD-r²SCAN against HSE06": {"on_each_member's_sign": {"agree": 4, "disagree": 0}, "on_each_pair's_order": {"agree": 6, "disagree": 0}, "mean_difference": 0.0325, "mean_absolute_difference_as_percent_of_the_mean_size": 3.6, "mean_absolute_difference_in_changes_between_members_as_percent_of_their_mean_size": 4.6}, "HISS against HSE06": {"on_each_member's_sign": {"agree": 4, "disagree": 0}, "on_each_pair's_order": {"agree": 6, "disagree": 0}, "mean_difference": 0.08, "mean_absolute_difference_as_percent_of_the_mean_size": 8.8, "mean_absolute_difference_in_changes_between_members_as_percent_of_their_mean_size": 6.5}, "r²SCAN against HSE06": {"on_each_member's_sign": {"agree": 4, "disagree": 0}, "on_each_pair's_order": {"agree": 6, "disagree": 0}, "mean_difference": -0.085, "mean_absolute_difference_as_percent_of_the_mean_size": 9.3, "mean_absolute_difference_in_changes_between_members_as_percent_of_their_mean_size": 7.8}}}, {"quantity": "the classical barrier to capturing an electron, in eV, where the level is in the gap and the curves give one under 2.5", "methods_and_checks": ["DFT, in supercells of 120 to 224 sites, with the screened hybrid HSE06, r²SCAN with 1/ε∞ of exact exchange (DD-r²SCAN), the middle-range hybrid HISS and plain r²SCAN. Each has its own band edges and its own curves, along the line between the two charges' minima. A small v is a vacancy. These missed their lab check: half of 16 in HSE06 were 0.12 to 2.3 eV where the measured activation energy is under 0.09, so a high one doesn't show that the real capture is slow."], "members": [{"member": "(+2/+1)", "note": "It lies on site 2 of O's 4 kinds (2 Hf and 1 Zr at a mean 2.11 Å in the crystal). HSE06's, DD-r²SCAN's and r²SCAN's rest on an extended curve.", "r²SCAN": 0.05}, {"member": "(+1/0)", "note": "It lies on site 4 of O's 4 kinds (2 Hf and 2 Zr at a mean 2.19 Å in the crystal). Its own record has further notes.", "r²SCAN": 0.09}, {"member": "(0/-1)", "note": "It lies on site 3 of O's 4 kinds (2 Hf and 2 Zr at a mean 2.19 Å in the crystal). Its own record has further notes. HSE06's, DD-r²SCAN's and r²SCAN's rest on an extended curve.", "HSE06": 0.02, "DD-r²SCAN": 0.0, "HISS": 0.01, "r²SCAN": 0.07}, {"member": "(-1/-2)", "note": "It lies on site 3 of O's 4 kinds (2 Hf and 2 Zr at a mean 2.19 Å in the crystal).", "HSE06": 0.05, "DD-r²SCAN": 0.0, "HISS": 0.03}]}, {"quantity": "the classical barrier to capturing a hole, in eV, where the level is in the gap and the curves give one under 2.5", "methods_and_checks": ["DFT, in supercells of 120 to 224 sites, with the screened hybrid HSE06, r²SCAN with 1/ε∞ of exact exchange (DD-r²SCAN), the middle-range hybrid HISS and plain r²SCAN. Each has its own band edges and its own curves, along the line between the two charges' minima. A small v is a vacancy. These missed their lab check: half of 16 in HSE06 were 0.12 to 2.3 eV where the measured activation energy is under 0.09, so a high one doesn't show that the real capture is slow."], "members": [{"member": "(+2/+1)", "note": "It lies on site 2 of O's 4 kinds (2 Hf and 1 Zr at a mean 2.11 Å in the crystal)."}, {"member": "(+1/0)", "note": "It lies on site 4 of O's 4 kinds (2 Hf and 2 Zr at a mean 2.19 Å in the crystal). Its own record has further notes."}, {"member": "(0/-1)", "note": "It lies on site 3 of O's 4 kinds (2 Hf and 2 Zr at a mean 2.19 Å in the crystal). Its own record has further notes. HSE06's is over 2.5."}, {"member": "(-1/-2)", "note": "It lies on site 3 of O's 4 kinds (2 Hf and 2 Zr at a mean 2.19 Å in the crystal). HSE06's is over 2.5."}]}]}